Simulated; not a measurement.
{"material": "amorphous Si₆₈Zn₁₅Al₁₂La₅ oxide", "family": "silicate glasses and oxynitrides", "design": {"base": "Si", "second": "La", "second_percent": 5, "third": "Al", "third_percent": 12, "fourth": "Zn", "fourth_percent": 15, "nitrogen": 0}, "nominal_atomic_percent": {"Al": 4.34, "La": 1.81, "O": 63.83, "Si": 24.59, "Zn": 5.42}, "method": "The learned potential PET-MAD-S 1.6 cooled 6 melts of about 99 atoms (starting temperature 3900 to 4400 K) at 86 to 97 K/ps, with its pressure corrected to DFT's, to 45% of their starting temperature, and then to 300 K in a few ps. r²SCAN+rVV10 then relaxed each glass's atoms and volume at 0 K. Springs kept the hot anions from pairing. So fast a quench leaves more disorder than a real glass has, and the composition may really crystallise or unmix. VASP then calculated the cells in r²SCAN+rVV10 at one k-point, without spin. A cell counts as relaxed if no force is over 0.15 eV/Å. A learned potential proposes how the ions follow a strain or a field, and directions in which it slides are pinned. That can leave one cell's modulus a fifth too high. The moduli are Voigt's averages, an upper bound. Neighbours are counted within 1.32 times the cation's usual distance to its three nearest anions, and their means are over the cations. The mean bond length averages each kind of bond's median. The formation energy is from the elements' crystals and molecules, whose runs had their own cutoff and k-meshes, with no correction. ε∞ and the Born charges are plain r²SCAN's. The spectrum is VASP's r²SCAN+U, with a U of 3 eV on La's 4f shell, in Dudarev's form. It is of independent electrons on a 2×2×2 mesh, with the empty bands raised by HSE06's shift from r²SCAN+U's levels. Tauc's line is fitted where α is 30,000 to 200,000 per cm, and no gap is given where it ends well below the cells' lowest transitions. The index is at 633 nm, from ε∞ in a finite field, with that spectrum's dispersion.", "check_against_measurements": {"summary": "Against measurements on dense films and bulk glasses of oxides and oxynitrides, this method's mean error, and its root-mean-square error in a change, were: density 1% low and 5% (45 cases); Young's modulus 18% low and 21% (29 cases); index 1% high and 3% (34 cases); dielectric constant κ 3% low and 37% (76 cases); Tauc gap 13% low and 23% (31 cases, and 1 with no value). Over amorphous materials of all sorts, they were 1% high and 2% for 50 bond lengths, and 1% high and 13% for 53 coordination numbers. No formation energy or thermal conductivity was compared. Those cases had no U on La, so the Tauc gap and the index with it haven't been compared with measurements.", "properties": {"density": {"bar": "met", "least_change_taken_as_resolved": "12%"}, "Young's modulus": {"bar": "missed, with an error in a change of 21% (23% among films), against a bar of 11% and 64% for predicting no change", "least_change_taken_as_resolved": "26%"}, "refractive index": {"bar": "missed, with an error in a change of 4.1% among films, against a bar of 3.5% and 19% for predicting no change", "least_change_taken_as_resolved": "7%"}, "dielectric constant κ": {"bar": "missed, with an error in a change of 37% (45% among films), against a bar of 15% and 90% for predicting no change", "least_change_taken_as_resolved": "57%"}, "Tauc gap": {"bar": "missed, with an error in a change of 23%, against a bar of 9% and 39% for predicting no change", "least_change_taken_as_resolved": "26%"}, "mean bond length": {"bar": "missed, with an error in a change of 2.7% among films, against a bar of 2% and 22% for predicting no change", "least_change_taken_as_resolved": "4%"}, "mean coordination number": {"bar": "missed, with an error in a change of 13% (15% among films), against a bar of 10% and 69% for predicting no change", "least_change_taken_as_resolved": "17%"}}}, "density_g_per_cm3": {"mean": 2.856, "standard_error": 0.05, "cells": 6}, "youngs_modulus_gpa": {"mean": 66.626, "standard_error": 2.8, "cells": 6}, "refractive_index": {"mean": 1.561, "standard_error": 0.007, "cells": 4}, "static_dielectric_constant": {"mean": 5.894, "standard_error": 0.168, "cells": 4}, "tauc_gap_ev": {"mean": 5.863, "standard_error": 0.107, "cells": 4}, "mean_coordination": {"mean": 4.098, "standard_error": 0.015, "cells": 6}, "mean_bond_length_angstrom": {"mean": 1.757, "standard_error": 0.005, "cells": 6}, "formation_energy_ev_per_atom": {"mean": -2.877, "standard_error": 0.007, "cells": 6}, "reuss_lower_bound_on_youngs_modulus_gpa": 58.216, "neighbours": {"Al": {"O": {"number": 4.0, "median_distance_angstrom": 1.748}}, "La": {"O": {"number": 6.273, "median_distance_angstrom": 2.502}}, "O": {"Al": {"number": 0.265, "median_distance_angstrom": 1.748}, "La": {"number": 0.183, "median_distance_angstrom": 2.502}, "Si": {"number": 1.545, "median_distance_angstrom": 1.623}, "Zn": {"number": 0.328, "median_distance_angstrom": 1.982}}, "Si": {"O": {"number": 4.0, "median_distance_angstrom": 1.623}}, "Zn": {"O": {"number": 3.875, "median_distance_angstrom": 1.982}}}, "spectrum": {"note": "Near and below the gap it includes the defect states that so fast a quench leaves.", "photon_energy_ev": [4.9, 5.4, 5.9, 6.4, 6.9, 7.4, 7.9, 8.4, 8.9], "epsilon_2": [0.001, 0.008, 0.03, 0.084, 0.189, 0.361, 0.57, 0.809, 0.954]}, "notes_on_the_results": {"remarks": ["HSE06's highest filled and lowest empty levels at Γ, which may be a defect's, lie 5.39, 5.25, 5.61, 4.89 eV apart in the cells. It puts the six levels on each side of the gap 1.28 eV further apart, on average, than r²SCAN+U does.", "Tauc's line is fitted to the cells' mean r²SCAN+U spectrum of independent electrons, raised by that much, where α is 30,000 to 200,000 cm⁻¹. α first reaches 10,000 cm⁻¹ at 6.30 eV and 100,000 cm⁻¹ at 7.65 eV.", "The cells' own indices are 1.570, 1.562, 1.540, 1.570, and those cells' mean density is 2.863 g/cm³."]}, "run_times": ["melt and quench on the learned potential PET-MAD-S 1.6 (with VASP's single points, to correct its pressure), 6 runs (97 to 102 atoms): 6,066 to 6,807 s each on 4 vCPUs (AMD EPYC).", "r²SCAN+rVV10 relaxation in VASP, 6 runs (97 to 102 atoms): 687 to 1,818 s each on 16 vCPUs (AMD EPYC, Intel Xeon).", "r²SCAN response to a field in VASP, 4 runs (97 to 102 atoms): 995 to 2,555 s each on 16 vCPUs (AMD EPYC, Intel Xeon).", "r²SCAN+rVV10 force constants in VASP, 4 runs (97 to 102 atoms): 909 to 1,674 s each on 16 vCPUs (AMD EPYC).", "r²SCAN+rVV10 elastic constants in VASP, 6 runs (97 to 102 atoms): 2,084 to 2,802 s each on 16 vCPUs (AMD EPYC).", "HSE06 levels in VASP, 4 runs (97 to 102 atoms): 167 to 378 s each on 16 vCPUs (AMD EPYC, Intel Xeon).", "r²SCAN+U levels in VASP, 4 runs (97 to 102 atoms): 128 to 223 s each on 4 vCPUs (AMD EPYC, Intel Xeon).", "r²SCAN+U optical spectrum in VASP, 4 runs (97 to 102 atoms): 525 to 1,023 s each on 16 vCPUs (AMD EPYC, Intel Xeon)."]}